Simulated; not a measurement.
{"formula": "FePSe", "space_group": "P2_1/c", "property": "Bader charges", "method": {"name": "r²SCAN, with Bader's analysis of the density", "program": "our DFT code", "known_error": "In our tests on over 100 crystals, our DFT code's and VASP's mean charges of an element differed by 0.01 e in the median, and by about 0.3 e at most, in perchlorates, where our DFT code's match a calculation with all the electrons."}, "notes": ["A Bader charge is not an oxidation state: in a salt it's usually smaller, and in an alloy it also counts how the atoms share the space.", "Our own script averages the atoms' charges, and gives any maximum of the density on a bond between two like atoms of a non-metal or metalloid to those atoms.", "The remaining notes are on the crystal's structure and ground state.", "A crystal with this formula and space group has been made, but this one began from another, predicted structure, and needn't have the same arrangement of atoms.", "The gap in r²SCAN is typically 20 to 30% too narrow, by our tests."], "structure": {"cell": {"a": 5.763, "b": 5.688, "c": 5.766, "beta": 112.62}, "sites": [["Fe", "4e", 0.2159, 0.0103, 0.2088], ["P", "4e", 0.1481, 0.1393, 0.8312], ["Se", "4e", 0.3437, 0.6224, 0.1395]], "relaxed_in": "r²SCAN", "starting_structure": "a calculated one from the Open Quantum Materials Database"}, "values": {"mean_charges_e": {"Fe": 0.47, "P": -0.11, "Se": -0.36}, "mean_basin_volumes_Å3": {"Fe": 9.9, "P": 15.1, "Se": 18.6}}, "ground_state": {"method": "r²SCAN", "program": "our DFT code", "energy_above_hull_meV_per_atom": 3, "magnetic_order": "none"}, "run_times": {"this_property": ["Our DFT code, r²SCAN single point with Bader charges (12 atoms, 252 k-points): 47 s on 4 vCPUs (AMD EPYC)."]}}